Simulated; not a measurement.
{"formula": "(C2H6OS)(CHBr3)", "space_group": "Cc", "property": "Bader charges", "method": {"name": "r²SCAN+rVV10, with Bader's analysis of the density", "program": "our DFT code", "known_error": "In our tests on over 100 crystals, our DFT code's and VASP's mean charges of an element differed by 0.01 e in the median, and by about 0.3 e at most, in perchlorates, where our DFT code's match a calculation with all the electrons."}, "notes": ["Sites are numbered by element in the order of the structure's list, and are given only where an element's atoms differ by 0.05 e or more.", "A Bader charge is not an oxidation state: in a salt it's usually smaller, and in an alloy it also counts how the atoms share the space.", "Our own script averages the atoms' charges, and gives any maximum of the density on a bond between two like atoms of a non-metal or metalloid to those atoms.", "The remaining notes are on the crystal's structure and ground state.", "In a crystal of molecules, the gap in r²SCAN+rVV10 was typically 35 to 45% narrower than by G₀W₀ in our tests."], "values": {"mean_charges_e": {"C": -0.17, "H": 0.1, "O": -1.33, "S": 1.28, "Br": -0.04}, "charges_of_unlike_sites_e": {"C1": -0.1, "C2": -0.2, "C3": -0.2, "H1": 0.07, "H2": 0.07, "H3": 0.07, "H4": 0.08, "H5": 0.09, "H6": 0.21, "H7": 0.08, "Br1": -0.05, "Br2": -0.06, "Br3": -0.01}, "mean_basin_volumes_Å3": {"C": 10.3, "H": 6.2, "O": 17.2, "S": 17.8, "Br": 34.8}}, "structure": {"cell": {"a": 7.989, "b": 9.495, "c": 11.307, "beta": 94.44}, "sites": [["C", "4a", 0, 0.0252, 0], ["C", "4a", 0.0113, 0.3519, 0.7683], ["C", "4a", 0.374, 0.1077, 0.7364], ["H", "4a", 0.0359, 0.3653, 0.6754], ["H", "4a", 0.1068, 0.2865, 0.8147], ["H", "4a", 0.2499, 0.0609, 0.7411], ["H", "4a", 0.3728, 0.2184, 0.7612], ["H", "4a", 0.3876, 0.1944, 0.2761], ["H", "4a", 0.4127, 0.438, 0.428], ["H", "4a", 0.4174, 0.0956, 0.6479], ["O", "4a", 0.1891, 0.4178, 0.3251], ["S", "4a", 0.018, 0.4804, 0.3416], ["Br", "4a", 0.1085, 0.1423, 0.4436], ["Br", "4a", 0.1588, 0.1751, 0.0423], ["Br", "4a", 0.3676, 0.4819, 0.1321]], "relaxed_in": "r²SCAN+rVV10", "starting_structure": "a measured one from the Crystallography Open Database"}, "ground_state": {"method": "r²SCAN+rVV10", "program": "our DFT code", "energy_above_hull_meV_per_atom": 209, "magnetic_order": "none"}, "notes_on_the_results": {"notes": ["The remaining notes are on the crystal's structure and ground state.", "Its volume ends 8% smaller and its cell's c ends 6% shorter than in the measured structure from which it began. The calculation leaves out thermal and zero-point expansion."]}, "run_times": {"this_property": ["Our DFT code, r²SCAN+rVV10 single point with Bader charges (30 atoms, 96 k-points): 29 s on 16 vCPUs (AMD EPYC)."]}}